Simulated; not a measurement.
{"formula": "La2Pd3AuSb4", "space_group": "P-4m2", "property": "optical response and colour of a metal", "method": {"name": "r²SCAN", "program": "dft", "known_error": "In our tests on 21 metals, its reflectance near 633 nm missed the measured one by 4 percentage points in the median, but by 19 to 28 in copper, TiN and AuAl₂, and in an earlier test by 38 in VN."}, "notes": ["The spectrum is that of independent particles, without local fields or spin–orbit coupling. The free electrons' damping isn't calculated, but taken as 0.1 eV. The transitions between bands are smeared by 0.1 eV, and their lifetimes, which would smooth peaks and dips, are left out.", "A reflectance is a flat surface's at normal incidence, and the colour is that of its mirror reflection in daylight. They and ε are means over polarisations. The film is free-standing and has that mean ε, and the sunlight is AM1.5G. The sphere is far smaller than the wavelength, and a value for a range is a mean over photon energy.", "r²SCAN misplaces the f levels of La, so the transitions from or to them are unreliable.", "The lowest plasmon is taken as the first energy at which ε₁ rises through zero with an ε₂ under 2, or under 5 if that zero is sharp. The strongest peak of energy loss can lie far higher. Over 8 eV ε₁ often grazes zero, so the plasmon can be many eV wide, and another zero could have counted. Its energy hasn't been tested against measurement."], "values": {"unscreened_plasma_energy_of_free_electrons_eV": 3.44, "least_unscreened_plasma_energy_over_polarisations_eV": 2.95, "polarisation_of_plasmon_and_onset": "across c", "lowest_plasmon_eV": 13.22, "interband_onset_eV": null, "reflectance_percent": {"450 nm": 50, "550 nm": 53, "633 nm": 52, "650 nm": 51}, "permittivity_at_633_nm": {"ε1": 2.0, "ε2": 20}, "interband_ε2": {"0.5 eV": 62, "0.75 eV": 46, "1 eV": 26, "1.25 eV": 18, "1.5 eV": 17, "2 eV": 19, "3 eV": 11, "5 eV": 8.0}, "colour_CIELAB": {"L*": 78, "a*": -2, "b*": 3, "C*": 3}, "sunlight_absorbed_by_an_opaque_piece_percent": 44, "daylight_through_a_10_nm_film_percent": 25, "width_of_hyperbolic_range_eV": 0.0, "absorption_of_a_small_sphere_in_water_um2_per_um3": {"400 to 700 nm": 17, "700 to 1350 nm": 7.0}, "mean_interband_ε2_from_800_to_2500_nm": 32}, "structure": {"cell": {"a": 4.714, "c": 10.535}, "sites": [["La", "2g", 0, 0.5, 0.2439], ["Pd", "1a", 0, 0, 0], ["Pd", "2g", 0, 0.5, 0.6204], ["Au", "1b", 0.5, 0.5, 0], ["Sb", "1c", 0.5, 0.5, 0.5], ["Sb", "1d", 0, 0, 0.5], ["Sb", "2g", 0, 0.5, 0.8672]], "relaxed_in": "r²SCAN", "starting_structure": "a calculated one from the Alexandria database"}, "ground_state": {"method": "r²SCAN", "program": "dft", "energy_above_hull_meV_per_atom": 36, "magnetic_order": "none"}, "notes_on_the_results": {"notes": ["The free electrons' plasma energy is 3.44 eV (3.7 across c and 2.9 along c). The plasmon is given for light polarised across c, where the crystal conducts best. That polarisation's ε₁ first rises through zero at 1.51 eV, but with an ε₂ of 19 that is too damped to count as a plasmon. The lowest zero that is sharp, or has little loss, is the plasmon at 13.22 eV.", "For light polarised across c, the ε₂ of the transitions between bands is already over 1 at 0.3 eV, the lowest energy that is looked at, so no onset is given. A clear window, in which it stays under 1 just above the plasmon, is looked for only where the plasmon lies under 5 eV.", "At 633 nm, depending on the polarisation, it reflects 54% across c and 46% along c, a contrast of 8 points.", "The absorption of a small sphere of it in water has no strong, clear peak between 0.5 and 5 eV, but rises to 53 μm² per μm³ by 5 eV. The sphere's plasmon needs ε₁ near −3.5 and a small ε₂.", "From 3.15 eV to 4.37 eV, ε₁ is negative for one polarisation and positive for another, and that is the widest of several such stretches. But to count as hyperbolic it has to be larger in size than ε₂ in both, and no such range is 0.05 eV wide. Within that stretch it comes nearest at 3.72 eV, where ε is −1.1 + 8.9i across c and 0.38 + 9.3i along c."]}, "run_times": {"this_property": ["r²SCAN single point with independent-particle optics (10 atoms, 256 k-points, 128-point k-mesh for the optics, 183 bands, k·p interpolation between the k-points): 2.7 min on 4 vCPUs (Intel Xeon)."]}}